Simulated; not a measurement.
{"formula": "Mg6Pt", "space_group": "Cmcm", "property": "electric field gradients and quadrupole couplings", "method": {"name": "r²SCAN", "program": "dft", "known_error": "In our tests on 74 crystals, 83 quadrupole couplings of various elements lay typically 10% from the measured ones, and within 25% four times in five, though small ones can be far off."}, "notes": ["Spin–orbit coupling is left out, which can move the gradients at and beside Pt. In our tests it moved some heavy elements' by next to nothing, and Bi's in Bi₂Se₃ by over half."], "caution": "Some of these results are doubtful; see the notes after them.", "values": {"sites": null}, "structure": {"cell": {"a": 8.378, "b": 7.353, "c": 9.285}, "sites": [["Mg", "8e", 0.1736, 0, 0], ["Mg", "8f", 0, 0.3373, 0.0875], ["Mg", "8g", 0.1838, 0.7115, 0.25], ["Pt", "4c", 0, 0.0343, 0.25]], "relaxed_in": "r²SCAN", "starting_structure": "a calculated one from the Alexandria database"}, "ground_state": {"method": "r²SCAN", "program": "dft", "energy_above_hull_meV_per_atom": 7, "magnetic_order": "none"}, "notes_on_the_results": {"notes": ["The gradients are for atoms at rest. Vzz is the tensor's principal value of largest size, in 10²¹ V/m², and η its asymmetry. A site's number counts its element's sites in the structure's order. None is given as a value, since a gradient at Pt didn't settle.", "The gradient at Pt didn't settle, since its Vzz of about +1.99 changes by 0.96 on a coarser mesh of k-points.", "Vzz at other sites: Mg1 +1.46 (with η = 0.80, so of unsure sign), Mg2 −2.28, Mg3 −1.86.", "At another element's site that isn't called unsure, a coarser mesh of k-points may change the gradient by up to a quarter, or by 0.04 × 10²¹ V/m² where it is small."]}, "run_times": {"this_property": ["r²SCAN single point with electric field gradients, 2 runs (14 atoms, 800 eV cutoff): 22 s (360 k-points) and 31 s (648 k-points) on 16 vCPUs (AMD EPYC)."]}}